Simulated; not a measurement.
{"material": "amorphous Hf₉₃Zr₇ oxide", "nominal_atomic_percent": {"Hf": 31.0, "O": 66.67, "Zr": 2.33}, "how_its_cells_were_made": "The learned potential PET-MAD-S 1.6 cooled 6 melts of about 100 atoms (starting temperature 4200 to 4500 K) at 93 to 290 K/ps, with its pressure corrected to DFT's, to 45% of their starting temperature, and then to 300 K in a few ps. VASP, in r²SCAN+rVV10 without spin, then relaxed each glass's atoms and volume at 0 K. Springs kept the hot anions from pairing. So fast a quench leaves more disorder than a real glass has, and the composition may really crystallise or unmix.", "cell": "Number 5 of 6. One cell's values scatter about the glass's.", "atoms_in_the_cell": {"Hf": 31, "O": 68, "Zr": 3}, "structure": {"method": "A learned potential's quench, last relaxed in r²SCAN+rVV10 by our DFT code.", "cubic_cell_side_angstrom": 10.795, "positions_angstrom": {"Hf": [[10.47, 9.0, 3.03], [9.42, 10.77, 7.71], [10.31, 4.87, 3.59], [8.14, 5.71, 7.33], [0.86, 3.54, 0.73], [5.95, 9.9, 10.59], [6.03, 4.63, 9.91], [4.45, 10.14, 2.51], [5.02, 6.76, 1.61], [4.19, 10.4, 7.88], [7.91, 7.23, 4.12], [4.58, 8.46, 5.11], [0.88, 5.2, 8.63], [9.51, 1.74, 2.73], [6.45, 8.55, 7.65], [8.82, 2.87, 9.26], [7.49, 3.17, 4.65], [2.31, 6.56, 3.63], [0.72, 6.79, 0.76], [4.3, 3.56, 2.54], [3.26, 3.11, 8.37], [9.87, 10.5, 0.16], [2.36, 0.76, 0.07], [7.92, 4.77, 1.51], [3.82, 6.95, 8.94], [8.7, 7.52, 10.41], [0.9, 8.67, 8.76], [7.22, 10.6, 5.0], [5.15, 5.33, 5.99], [2.02, 1.48, 3.3], [1.47, 10.11, 5.69]], "O": [[7.09, 4.78, 5.89], [9.24, 2.11, 7.39], [3.72, 6.51, 5.23], [2.59, 2.65, 1.55], [4.56, 6.02, 10.54], [8.67, 1.26, 4.54], [10.59, 6.95, 9.62], [0.95, 5.55, 4.9], [4.3, 8.25, 7.26], [9.97, 7.03, 3.63], [3.85, 1.42, 7.29], [9.84, 3.7, 1.82], [8.9, 0.89, 9.63], [4.79, 3.17, 9.58], [3.96, 7.96, 3.18], [7.84, 9.28, 0.13], [5.94, 9.59, 3.82], [6.21, 10.4, 8.62], [9.49, 3.75, 5.18], [2.28, 7.76, 10.02], [2.25, 9.83, 7.64], [7.73, 2.78, 2.7], [0.2, 1.46, 1.02], [2.95, 3.35, 4.05], [9.3, 10.65, 2.09], [1.07, 5.25, 2.26], [2.58, 10.76, 1.91], [3.34, 10.03, 4.85], [9.74, 9.34, 9.18], [3.87, 10.76, 9.85], [8.62, 9.13, 4.07], [9.52, 6.14, 1.03], [1.26, 3.48, 7.41], [5.79, 4.54, 1.42], [10.43, 3.79, 9.79], [4.21, 1.38, 3.35], [5.56, 0.39, 1.26], [10.07, 5.37, 7.4], [7.52, 4.17, 8.47], [10.7, 9.0, 6.88], [1.43, 7.85, 2.31], [6.34, 7.39, 5.64], [5.56, 5.86, 7.94], [4.16, 3.76, 6.58], [1.53, 5.19, 10.61], [6.74, 6.91, 2.53], [3.66, 5.5, 2.5], [0.99, 10.35, 10.12], [7.95, 7.37, 8.45], [8.25, 5.16, 3.53], [0.61, 10.65, 3.8], [2.96, 5.13, 8.49], [7.62, 3.42, 0.0], [8.85, 6.96, 5.91], [2.0, 2.46, 9.86], [6.27, 1.63, 5.35], [4.88, 8.71, 1.04], [7.26, 6.14, 10.77], [5.59, 9.98, 6.25], [1.27, 8.22, 4.8], [1.42, 6.97, 7.59], [5.45, 3.85, 4.24], [8.02, 9.87, 6.72], [10.26, 8.59, 0.95], [0.13, 0.61, 6.57], [0.33, 2.63, 3.72], [5.45, 8.21, 9.4], [2.09, 1.41, 5.36]], "Zr": [[0.06, 7.07, 6.03], [4.19, 2.15, 5.32], [0.14, 2.55, 6.05]]}}, "density": {"method": "The volume that VASP's r²SCAN+rVV10 gave after the learned potential's quench.", "known_error": "It was 4% from the measured density (root mean square) in 45 oxide glasses and dense films.", "g_per_cm3": 9.1}, "thermal_conductivity": {"method": "Calculated by the harmonic theory of Allen and Feldman, in r²SCAN+rVV10 without spin, by our plane-wave PAW DFT code. That relaxed the cell's atoms again at its volume, to 0.003 eV/Å, and found its force constants by perturbation theory, at 500 eV and Γ. They were interpolated to 4×4×4 wavevectors, with the long-ranged forces of the Born charges. A mode's diffusivity sums its couplings to the others by the heat flux, and we gave that sum's delta function a Gaussian's standard deviation of 1.1 meV, which is four spacings of the lower half of the modes. The modes have Bose–Einstein statistics, and the structure is frozen at every temperature. Anharmonicity, the long free paths of sound waves, any electrons' heat and a film's interfaces are left out.", "known_error": "It usually reads low, and it failed its check on films. For about 55 bulk oxide glasses at room temperature, it gave a median 0.8 of the measured value, and 0.65 to 1.1 for eight in ten. About a quarter of those were measured as diffusivities, which we multiplied by our own heat capacities. For 19 oxide and nitride films the median was 0.8 too, but that range was 0.5 to 1.6, and it predicted the changes between one laboratory's films no better than assuming none. In–Zn and In–Ga–Zn oxides read 0.45 to 0.75, and no oxide of Hf or Zr could be checked. Other temperatures are nearly unchecked, and the cold values can be much lower still, as Si₃N₄'s was at 100 K.", "at_300_k_w_per_m_k": 0.854, "along_x_y_and_z_at_300_k_w_per_m_k": [0.841, 0.82, 0.9], "by_temperature_w_per_m_k": {"100 K": 0.413, "150 K": 0.569, "200 K": 0.693, "250 K": 0.786, "300 K": 0.854, "400 K": 0.939, "500 K": 0.987, "600 K": 1.02}}, "dielectric_response": {"method": "Perturbation theory in r²SCAN+rVV10 by our DFT code, on a shifted 2×2×2 mesh, with the ions' part from the harmonic modes at Γ. One soft mode can dominate that part in a cell.", "known_error": "These weren't themselves checked against measurements. In 356 oxide cells both constants were a median 2% above those of a method in VASP, whose static constant erred by about 25% against measured oxides. That one was 1.6 to 1.8 times too high for five of nine films with much La or Zr, and only 0.4 to 0.6 of the four highest measured constants, those of Nb₂O₅, SrTa₂O₆, LaLuO₃ and a bismuth borate.", "electronic_dielectric_constant": 4.38, "static_dielectric_constant": 19.5, "mean_born_charges_e": {"Hf": 4.95, "O": -2.47, "Zr": 4.96}}, "notes_on_the_results": {"remarks": ["1 of the 6 melts showed Bragg peaks at first, and ended amorphous only when cooled again, faster."]}, "run_times": ["r²SCAN+rVV10 relaxation, perturbation theory with a field and Allen–Feldman sums in our DFT code (102 atoms): 1,011 s on 16 vCPUs (AMD EPYC)."]}